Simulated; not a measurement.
{"formula": "Y6RhO12", "space_group": "R-3", "property": "effective masses", "method": {"name": "r²SCAN without spin–orbit coupling or phonons, as the bare bands' conductivity masses, averaged over each edge's carriers at 300 K", "program": "The DFT code and BoltzTraP2 26.3.1", "known_error": "We have no test on magnets or on bands as narrow as its electrons' and holes', whose masses depend strongly on the functional, and whose real carriers often hop as small polarons."}, "notes": ["A carrier's mass is the harmonic mean over directions.", "The distance to the next band is the least at one k-point, among the states within 0.1 eV of the edge.", "The masses are averaged over magnetic domains.", "The moments are held in their order, which a real crystal may have lost at 300 K. Another order, even of nearly the same energy, can halve or double a heavy mass.", "The remaining notes are on the crystal's structure and ground state.", "r²SCAN can choose the wrong magnetic order, or give one to a crystal that really has none."], "caution": "Some of these results are doubtful; see the notes after them.", "structure": {"cell": {"a": 9.731, "c": 9.332}, "sites": [["Y", "18f", 0.0438, 0.2559, 0.6445], ["Rh", "3a", 0, 0, 0], ["O", "18f", 0.0331, 0.2243, 0.4013], ["O", "18f", 0.0426, 0.1868, 0.8892]], "relaxed_in": "r²SCAN", "starting_structure": "a calculated one from the Alexandria database"}, "values": {"electron_mass_mₑ": 19, "electron_masses_by_direction_mₑ": {"in the ab plane": 17, "along c": 26}, "electron_density_of_states_mass_mₑ": 13, "effective_density_of_conduction_states_at_300_K_per_cm3": 1.2e+21, "distance_to_the_next_conduction_band_of_its_spin_eV": 0.0, "hole_mass_mₑ": 8.2, "hole_masses_by_direction_mₑ": {"in the ab plane": 6.8, "along c": 14}, "hole_density_of_states_mass_mₑ": 16, "effective_density_of_valence_states_at_300_K_per_cm3": 1.6e+21, "distance_to_the_next_valence_band_of_its_spin_eV": 0.0}, "ground_state": {"method": "r²SCAN", "program": "dft", "energy_above_hull_meV_per_atom": 30, "magnetic_order": "antiferromagnetic"}, "notes_on_the_results": {"notes": ["The gap of these bands, 0.66 eV, is well under HSE06's, 1.41, so their edges may be other states than the real ones, or have other shapes.", "The magnetic cell is twice as large as the crystal's primitive cell. That folds the bands, so the next band can be the same one, brought from another wavevector.", "A check of the slopes at some points suggests that the interpolation makes the holes about 9% too heavy.", "The remaining notes are on the crystal's structure and ground state.", "Without a U, the gap in r²SCAN of a compound with moments on an open d shell can be several times too narrow.", "The ground state leaves out spin–orbit coupling, which is strong on Rh, and can change or remove the moments, and with them the order and any gap."]}, "run_times": {"this_property": ["r²SCAN single point with band energies, 9 runs (38 atoms, 80 k-points, spin-polarised): from 61 s (bands at 1 k-point) to 2.4 min (bands at 160 k-points) on 16 vCPUs (AMD EPYC), summing to 16 min.", "BoltzTraP2, band interpolation and Boltzmann transport (38 atoms, 26 bands, 605 irreducible k-points): 14 s on 4 vCPUs (Intel Xeon).", "Together these used 4.3 vCPU-hours."]}}